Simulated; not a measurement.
{"formula": "Cd2Sn2SbP3", "space_group": "C2", "property": "point defect", "of": {"defect": "O on Sb's site"}, "method": {"name": "r²SCAN+rVV10 supercell at one k-point, searched from several starting structures in PBEsol, corrected for its size, and set against HSE06's band edges", "program": "VASP 6.6.1, with our DFT code for the band edges and the permittivity, and pydefect 0.10.1 for the correction"}, "notes": ["O₂ is taken as no richer than at 1000 K and 1 bar, and all else is at 0 K.", "Only the nearest neighbours are listed, so longer bonds may be left out."], "caution": "Some of these results are doubtful; see the notes after them.", "structure": {"cell": {"a": 13.273, "b": 6.029, "c": 6.097, "beta": 116.65}, "sites": [["Cd", "4c", 0.1358, 0, 0.8632], ["Sn", "4c", 0.1286, 0.5332, 0.3909], ["Sb", "2a", 0, 0.2603, 0], ["P", "2b", 0, 0.7672, 0.5], ["P", "4c", 0.2505, 0.2739, 0.7393]], "relaxed_in": "r²SCAN+rVV10", "starting_structure": "a calculated one from the Open Quantum Materials Database"}, "values": {"host_band_gap_eV": 0.8, "stable_charges": [1, -1], "transition_levels": [{"charges": "+1/-1", "above_valence_band_eV": 0.6, "below_conduction_band_eV": 0.21}], "formation_energy_with_fermi_level_at_valence_band_top_eV": {"+1": 1.44, "0": 2.16, "-1": 2.63, "-2": 4.2}, "formation_energy_with_fermi_level_in_mid_gap_eV": 1.84, "growth_for_these_energies": {"favours_the_defect": "most", "chemical_potentials_from_elements_at_0_K_eV": {"O": -3.3, "Sb": -0.05}, "in_equilibrium_with": ["the phases into which the crystal would decompose, in its place", "elemental Sn", "solid CdSnP₂ from the Materials Project", "solid CdSnSb₂ from the Materials Project", "solid CdSb from the Materials Project", "solid Cd₂P₂O₇ from the Materials Project"]}, "capture_of_a_carrier": {"charge_before": -1, "captures": "hole", "zero_phonon_line_eV": 0.47, "relaxation_energy_eV": 0.22, "mean_phonon_energy_meV": 22, "huang_rhys_factor": null, "classical_barrier_to_nonradiative_capture_eV": 0.07, "emission_peak_if_radiative_eV": null, "emission_width_at_300_K_eV": null}}, "ground_state": {"method": "r²SCAN+rVV10", "program": "our DFT code", "energy_above_hull_meV_per_atom": 25, "magnetic_order": "none"}, "notes_on_the_results": {"notes": ["Charges from +1 to −3 were calculated, in a supercell of 48 atoms whose images lie 11.3 Å apart. There, at one mean-value k-point, away from Γ, VASP relaxed 18 defect structures with PBEsol, and then, with r²SCAN+rVV10, the best at each charge that the defect held. A relaxation stops, often at its first step in the second functional, once it is predicted to gain under 4 meV more in the first or 8 meV in the second, and that gain is counted. One that runs out of steps may have up to 50 meV left. The size correction (after Kumagai and Oba) uses a static permittivity of 13.3 to 14.7 by axis, from our DFT code's perturbation theory with r²SCAN. That functional gives this crystal a direct gap of only 0.48 eV, so the permittivity is a rough one, from a coarse k-mesh that avoids the points of high symmetry.", "Aligned by the mean electrostatic potential, HSE06's valence-band top lies 0.21 eV below r²SCAN+rVV10's, and its conduction-band bottom 0.14 eV above r²SCAN+rVV10's, whose gap is 0.46 eV with the supercell's settings. These values leave out spin–orbit coupling, which narrows the ground state's gap by 0.05 eV. Unless it is said below, a deep level stays put while those edges move, so its depth changes by that edge's shift.", "The level (+1/−1) takes more than one electron at once (negative U), and there the charge 0 lies 0.13 eV higher.", "At a charge of +1, it has 2 Sn at 2.05 Å, where Sb had 2 Sn at 2.77 Å and 2 Cd at 2.78 Å (of which 2 Cd are now 3.33 to 3.44 Å away), and lies 0.8 Å off the site. At a charge of −1, it has 2 Sn at 2.01 to 2.83 Å and 2 Cd at 2.33 Å, where Sb had 2 Sn at 2.77 Å and 2 Cd at 2.78 Å, and lies 0.7 Å off the site.", "These energies put the crystal 25 meV per atom above its competing phases of other formulas, which is within the functional's error, so it is taken as level with them, which narrows the chemical potentials' range or fixes them.", "At a charge of −1 the defect can capture a hole from the valence-band top, which frees 0.47 eV. The atoms then move, by 6.5 amu^½ Å in mass-weighted distance, and give 0.22 eV to phonons, so the emission peaks at 0.25 eV. Of that relaxation, 0.02 eV is the correction for the cell's size, mostly for the ions' polarisation beyond it. The motion and its forces are only those within the cell. By the forces that set off that motion, the phonons' mean energy is 22 meV, and so the Huang–Rhys factor is 9.8. That makes the band 0.16 eV wide at half its height in the cold, and 0.26 eV at 300 K. The two states' parabolas cross 0.07 eV up, which is the classical barrier to capture without light. Any error in HSE06's gap passes into these energies. This capture is at the level (0/−1), 0.47 eV above the valence-band top and 0.33 eV below the conduction-band bottom. That isn't among the levels above, since the state at a charge of 0 misses being stable by 0.13 eV where it comes nearest. In that state, with one unpaired electron and 46% of the atoms' spin on two Sn and two P, it has 2 Sn at 2.19 Å and 2 Cd at 2.52 Å, where Sb had 2 Sn at 2.77 Å and 2 Cd at 2.78 Å, and lies 0.3 Å off the site. Stiff modes rule the phonons' mean energy, and far softer ones the atoms' motion, so that Huang–Rhys factor can't be trusted. By these energies so much of what the capture frees goes to phonons that it would hardly give light, so its peak and width are only for information. In our tests in GaN, this method's emission peaks were 0.15 to 0.9 eV too low.", "With the Fermi level at the valence-band top, the formation energy is 5.72 eV at a charge of −3. By these runs that charge is never stable, and in a larger cell the defect may not keep it.", "The remaining notes are on the crystal's structure and ground state.", "In r²SCAN+rVV10, a gap as narrow as this crystal's is often half the real one, or less."], "on_the_method": {"known_error": "Twenty donors' levels were 0.15 eV from measured ones on average, but the seven deeper than 0.1 eV were 0.4 off and the worst 1.4; formation energies were 0.5 eV off for Schottky and Frenkel pairs, nearly all in halides, and a like calculation of neutral oxygen vacancies was 0.8 eV off."}}, "run_times": {"this_property": ["Our DFT code, r²SCAN single point, 2 runs (8 atoms): 21 s (50 k-points) and 29 s (200 k-points) on 4 vCPUs.", "Our DFT code, r²SCAN single point with band energies, 2 runs (8 atoms, 120 k-points): 11 s (bands at 5 k-points) and 71 s (bands at 180 k-points) on 4 vCPUs.", "Our DFT code, HSE06 single point with band energies (8 atoms, 75 k-points, bands at 1 k-point): 83 s on 16 vCPUs (AMD EPYC).", "Our DFT code, r²SCAN single point with band energies (8 atoms, 5×5×5 k-mesh, bands at 4 k-points): 10 s on 4 vCPUs (AMD EPYC 9R45).", "Our DFT code, r²SCAN DFPT permittivity and Born charges with their ground state (8 atoms, 48 k-points): 8.2 min on 4 vCPUs (Intel Xeon Platinum 8488C).", "Our DFT code, r²SCAN DFPT Γ-point phonons with their ground state (8 atoms, 48 k-points): 40 min on 4 vCPUs (Intel Xeon 6975P-C).", "pydefect, finite-size charge corrections, 20 runs: 2 to 3 s each on 4 vCPUs (AMD EPYC), summing to 42 s.", "Its runs, timed or not, include those on the perfect crystal, and any on an element, but not those behind its hull of competing phases."]}}